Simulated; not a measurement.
{"formula": "CsMgSb", "space_group": "P4/nmm", "property": "refractive index and optical absorption", "method": {"name": "r²SCAN+rVV10 by independent particles, moved to HSE06's gap, without excitons, local fields, phonons or spin–orbit coupling", "program": "dft", "known_error": "In our tests on 54 crystals with direct gaps over 1.2 eV, it missed the refractive index measured below the gap by 3% on average, while Abbe numbers were about a quarter too high, and absorption near the edge was often only half the measured."}, "notes": ["If p, d or f levels of Sb form a band edge, spin–orbit coupling mixes them, which can brighten a weak or forbidden transition, though not one that parity forbids, and can shrink the spread between polarisations.", "The onsets share the error of HSE06's gap. In our tests on 150 semiconductors to which it gave 1 to 4 eV, HSE06 missed the measured gap by 0.3 eV on average, and was up to about 1 eV too narrow in ionic ones.", "The remaining notes are on the crystal's structure and ground state.", "Without spin–orbit coupling, a narrow gap in r²SCAN+rVV10 of a compound of Sb, Te, Hg or Tl can be too wide as well as too narrow.", "With spin–orbit coupling a gap in r²SCAN+rVV10 is usually too narrow, so it needn't be nearer the real one than the gap without."], "caution": "Some of these results are doubtful; see the notes after them.", "structure": {"origin_choice": 2, "cell": {"a": 4.909, "c": 8.886}, "sites": [["Cs", "2c", 0.25, 0.25, 0.3595], ["Mg", "2a", 0.75, 0.25, 0], ["Sb", "2c", 0.25, 0.25, 0.8207]], "relaxed_in": "r²SCAN+rVV10", "starting_structure": "a calculated one, made by putting other elements into a structure from the Materials Project or the Crystallography Open Database and relaxing it with the learned potential PET-OMat"}, "values": {"refractive_index_at_long_wavelengths": 2.7, "electronic_permittivity": 7.31, "refractive_index_at_589_nm": 3.21, "refractive_index_at_589_nm_by_polarisation": {"across c": 3.3, "along c": 3.02}, "birefringence_at_long_wavelengths": 0.108, "birefringence_at_589_nm": 0.274, "abbe_number": null, "onset_of_direct_absorption_at_1_per_μm_eV": 1.97, "onset_above_band_gap_eV": 0.64, "onset_of_direct_absorption_at_10_per_μm_eV": 2.66, "direct_absorption_at_589_nm_per_μm": 1.6, "efficiency_of_an_ideal_solar_cell_0.5_μm_thick_by_direct_absorption_percent": 17.2}, "ground_state": {"method": "r²SCAN+rVV10", "program": "dft", "energy_above_hull_meV_per_atom": 0, "magnetic_order": "none"}, "notes_on_the_results": {"notes": ["Every transition is moved up by 0.22 eV, which makes the least direct gap 1.43 eV, as in HSE06. The band gap in HSE06 is 1.34 eV, and without phonons nothing is absorbed between the two.", "The transition across r²SCAN+rVV10's least direct gap, at Γ, is forbidden or nearly so: its Kane energy 2|p|²/m is under 0.01 eV. The first transition at that point whose mean Kane energy is 1 eV or more lies 0.75 eV higher.", "Direct absorption that is under 1 per μm, but can still matter in a thick piece, begins at the least direct gap of 1.43 eV.", "Some polarisation reaches 1 per μm at 1.91 eV, and at 2.63 eV all of them do, a spread of 0.72 eV. By axis, it is first reached at 1.91 eV across c and 2.63 eV along c.", "Up to 8 eV, the mean ε₂, smoothed by 0.1 eV, has a peak of 16 at 4.1 eV.", "Light of 589 nm lies above the direct gap, so the index there is the real part of a complex one, which we haven't tested and which can change fast with the wavelength. The mean index rises by 0.4730 from 656 to 486 nm, for an Abbe number of 4.7, which doesn't count, since the crystal absorbs at or near those wavelengths.", "Sunlight (AM1.5G) offers 35.1 mA/cm² above the band gap of 1.34 eV, of which a film 500 nm thick on a mirror, with no reflection at its front, absorbs 18.3 by direct transitions. With only the radiative loss of a perfect absorber with that gap, a film's efficiency would be 17.2%.", "Spin–orbit coupling, which is left out, narrows the least direct gap by 0.22 eV, and may move the onsets by as much. The absorption at 589 nm could then be much stronger."]}, "run_times": {"this_property": ["HSE06 single point with band energies (6 atoms, 64 k-points, bands at 1 k-point): 14 s on 16 vCPUs (Intel Xeon).", "r²SCAN+rVV10 single point with independent-particle optics (6 atoms, 72 k-points, 71 bands, k·p interpolation between the k-points): 28 s on 4 vCPUs (Intel Xeon).", "r²SCAN+rVV10 single point with independent-particle optics (6 atoms, 72 k-points, 1 k-point for the optics, 11 empty bands): 16 s on 4 vCPUs (Intel Xeon).", "Together these used 6.7 vCPU-minutes."]}}